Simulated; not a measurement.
{"material": "amorphous Fe₇₀B₂₄P₆", "nominal_atomic_percent": {"B": 24.0, "Fe": 70.0, "P": 6.0}, "how_its_cells_were_made": "The learned potential PET-OMat-S 1.0 cooled 4 melts of about 100 atoms (starting temperature 2300 to 2600 K) at 64 to 71 K/ps, with its pressure corrected to DFT's, to 45% of their starting temperature, and then to 300 K in a few ps. VASP, in r²SCAN at one k-point, with collinear spin from a ferromagnetic start, then relaxed each glass's atoms and volume at 0 K. So fast a quench leaves more disorder than a real glass has, and the composition may really crystallise or unmix.", "cell": "Number 2 of 4. One cell's values scatter about the glass's.", "atoms_in_the_cell": {"B": 24, "Fe": 70, "P": 6}, "structure": {"method": "A learned potential's quench, relaxed in r²SCAN by VASP.", "cubic_cell_side_angstrom": 10.072, "positions_angstrom": {"B": [[0.64, 7.78, 5.31], [2.59, 10.05, 8.29], [0.32, 9.17, 0.06], [0.55, 1.1, 6.33], [3.24, 6.65, 4.59], [8.37, 7.23, 7.56], [5.65, 4.06, 3.48], [9.52, 4.08, 6.89], [3.41, 2.79, 5.38], [8.22, 8.78, 3.62], [7.66, 7.54, 0.49], [4.23, 9.72, 1.13], [2.81, 8.69, 2.01], [3.93, 0.19, 7.11], [5.28, 9.79, 3.98], [3.52, 5.72, 0.68], [5.84, 2.83, 1.94], [4.16, 2.43, 9.35], [7.81, 8.87, 6.76], [1.22, 6.24, 8.36], [5.2, 6.98, 9.0], [7.71, 0.4, 0.77], [0.78, 5.93, 2.29], [3.65, 3.8, 8.43]], "Fe": [[0.22, 3.51, 0.52], [7.28, 5.25, 4.28], [9.91, 9.77, 4.75], [1.88, 1.35, 4.52], [5.38, 5.18, 7.78], [3.47, 0.25, 3.06], [6.01, 8.84, 0.08], [8.81, 8.84, 1.43], [7.75, 5.36, 6.69], [7.39, 3.34, 8.05], [9.88, 7.5, 3.28], [1.24, 5.87, 4.38], [1.24, 3.5, 5.64], [6.31, 7.59, 7.26], [8.52, 7.41, 5.3], [0.08, 6.19, 6.68], [8.06, 9.14, 8.95], [1.4, 5.8, 0.27], [7.2, 6.25, 9.13], [5.11, 6.11, 3.6], [6.17, 1.56, 9.89], [2.14, 8.35, 4.01], [5.49, 3.75, 5.49], [2.83, 3.85, 0.26], [0.57, 0.22, 8.4], [8.4, 0.61, 2.85], [4.06, 1.86, 1.19], [9.16, 2.25, 5.21], [3.32, 4.53, 6.54], [5.46, 6.46, 1.03], [6.87, 4.77, 1.96], [3.36, 4.54, 4.2], [2.36, 7.0, 6.53], [4.05, 8.31, 7.89], [10.0, 2.44, 7.89], [8.55, 0.66, 6.94], [1.78, 8.15, 8.79], [4.18, 8.62, 5.44], [4.33, 4.36, 1.97], [0.0, 2.25, 2.98], [3.63, 7.78, 0.27], [7.89, 2.5, 1.36], [1.11, 7.83, 1.34], [2.5, 1.84, 7.05], [9.41, 5.1, 8.68], [1.5, 4.2, 8.14], [2.23, 9.98, 0.46], [4.41, 2.41, 3.54], [1.75, 4.08, 2.53], [4.31, 0.36, 9.2], [9.32, 4.55, 2.87], [7.18, 2.63, 3.73], [5.01, 2.45, 7.51], [6.01, 0.59, 2.18], [5.58, 3.94, 9.92], [9.87, 1.04, 0.61], [9.87, 8.62, 7.0], [2.03, 9.48, 6.31], [9.64, 7.42, 9.26], [9.09, 6.11, 1.11], [3.32, 5.91, 8.72], [6.07, 10.05, 7.34], [2.0, 1.95, 9.35], [7.15, 0.09, 4.87], [6.33, 8.02, 4.58], [4.81, 8.28, 2.6], [4.62, 1.06, 5.44], [7.42, 7.11, 2.61], [0.92, 9.93, 2.54], [2.88, 6.52, 2.45]], "P": [[8.32, 1.39, 9.09], [8.03, 4.34, 0.12], [9.34, 4.75, 5.06], [1.83, 1.91, 1.64], [5.72, 6.08, 5.76], [6.83, 2.0, 6.06]]}}, "density": {"method": "The volume that VASP's r²SCAN gave after the learned potential's quench.", "known_error": "Against 31 measured amorphous metals it was 3% high on average, and its root-mean-square error in a change was 9%.", "g_per_cm3": 7.08}}